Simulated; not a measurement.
{"formula": "CaGa2O4", "space_group": "Ama2", "property": "Seebeck coefficient against doping and temperature", "of": {"carriers": "holes"}, "method": {"name": "Boltzmann equation at a constant relaxation time, on HSE06's bands with spin–orbit coupling, as our own script fitted them to its levels and r²SCAN's", "program": "The DFT code and BoltzTraP2 26.3.1", "known_error": "In our only tests with gaps over 1 eV in r²SCAN, on three oxides and TiCoSb, whose gaps reach 2.2 eV, it fell short of all 14 measured coefficients, typically by a third. Our checks add no k-points between the lines that a note describes, so a value can occasionally be off by several times what they show, above all where many bands cross near an edge, as in a supercell."}, "notes": ["Each mass is that of one parabolic band with as many holes and the same conductivity or Seebeck coefficient.", "The values without an axis are for grains of all orientations side by side.", "While one sign of carrier conducts, the coefficient depends on how the relaxation time changes with energy, and not on its length. The second set of values has scattering in proportion to the density of states, which in doped crystals missed measurements by more, nearly always falling short, and sometimes had the wrong sign.", "The highest power factor is sought among the dopings of 10¹⁷ to 10²¹ per cm³ that give the coefficient the carriers' own sign, and leave the Fermi level within 0.5 eV of the gap.", "Doping only moves the Fermi level in the static crystal's bands, which is crude at 10²¹ per cm³. Phonon drag and polarons are left out, and whether the crystal can be so doped or so heated isn't calculated.", "The remaining notes are on the crystal's structure and ground state.", "The gap in r²SCAN is typically 20 to 30% too narrow, by our tests."], "values": {"net_doping_per_cm3": [1e+18, 1e+19, 1e+20, 1e+21], "seebeck_coefficient_microvolt_per_K": {"300 K": [549, 352, 169, 49], "600 K": [646, 448, 256, 98], "900 K": [711, 513, 318, 144]}, "seebeck_coefficient_with_scattering_by_density_of_states_microvolt_per_K": {"300 K": [494, 298, 119, 3], "600 K": [582, 384, 191, 27], "900 K": [640, 442, 246, 66]}, "seebeck_coefficient_by_axis_microvolt_per_K": {"a": {"300 K": [546, 349, 165, 45], "600 K": [640, 443, 250, 91], "900 K": [703, 505, 309, 134]}, "b": {"300 K": [552, 355, 171, 51], "600 K": [651, 453, 260, 105], "900 K": [720, 522, 326, 155]}, "c": {"300 K": [555, 358, 175, 56], "600 K": [654, 456, 263, 102], "900 K": [716, 518, 322, 144]}}, "conductivity_over_relaxation_time_1e18_per_ohm_m_s": {"300 K": [0.02, 0.19, 1.8, 13], "600 K": [0.016, 0.15, 1.5, 11], "900 K": [0.011, 0.11, 1.1, 8.2]}, "conductivity_over_relaxation_time_by_axis_1e18_per_ohm_m_s": {"a": {"300 K": [0.03, 0.29, 2.8, 18], "600 K": [0.023, 0.23, 2.2, 15], "900 K": [0.016, 0.16, 1.5, 11]}, "b": {"300 K": [0.022, 0.22, 2.1, 15], "600 K": [0.018, 0.18, 1.8, 13], "900 K": [0.014, 0.14, 1.3, 10]}, "c": {"300 K": [0.0066, 0.065, 0.63, 4.9], "600 K": [0.0055, 0.055, 0.54, 4.1], "900 K": [0.0041, 0.041, 0.4, 3.1]}}, "fermi_level_below_the_valence_band_top_eV": {"300 K": [-0.1, -0.04, 0.03, 0.19], "600 K": [-0.27, -0.15, -0.02, 0.16], "900 K": [-0.47, -0.29, -0.1, 0.11]}, "conductivity_mass_in_electron_masses": {"300 K": [1.4, 1.4, 1.5, 2.2], "600 K": [1.8, 1.8, 1.9, 2.6], "900 K": [2.5, 2.5, 2.6, 3.4]}, "seebeck_mass_in_electron_masses": {"300 K": [1.5, 1.5, 1.6, 1.6], "600 K": [1.6, 1.6, 1.6, 1.8], "900 K": [1.8, 1.8, 1.8, 1.9]}, "highest_power_factor_over_relaxation_time_1e10_W_per_m_K2_s": {"300 K": 5.4, "600 K": 12, "900 K": 18}, "doping_at_that_power_factor_per_cm3": {"300 K": 1e+20, "600 K": 4e+20, "900 K": 7e+20}, "seebeck_coefficient_at_that_power_factor_microvolt_per_K": {"300 K": 145, "600 K": 158, "900 K": 169}, "gap_of_these_bands_eV": 4.36}, "structure": {"cell": {"a": 8.401, "b": 8.631, "c": 5.279}, "sites": [["Ca", "4b", 0.25, 0.0184, 0], ["Ga", "8c", 0.0525, 0.1807, 0.4501], ["O", "4a", 0, 0, 0.2836], ["O", "4b", 0.25, 0.2362, 0.323], ["O", "8c", 0.0662, 0.1675, 0.7941]], "relaxed_in": "r²SCAN", "starting_structure": "a calculated one from the Open Quantum Materials Database"}, "ground_state": {"method": "r²SCAN", "program": "dft", "energy_above_hull_meV_per_atom": 53, "magnetic_order": "none"}, "notes_on_the_results": {"notes": ["The bands are r²SCAN's, corrected by a fit to HSE06's own levels at 40 k-points. Near the edges the fit misses a point that is left out of it by about 3 meV, on average.", "The bands have a gap of 4.36 eV, against a gap of 3.26 eV in r²SCAN with spin–orbit coupling.", "Within 0.3 eV of their top, the valence bands have maxima at Γ (one valley).", "The sums count the calculated bands' states within 1.2 eV of the band edges, with BoltzTraP2's limit on the Fermi function's argument (fd._FD_XMAX) set to 60. For the second set, our script finds the mean squared velocity at each energy in bins of 0.005 meV, on up to eight randomly shifted k-meshes.", "BoltzTraP2 interpolated the bands from 302 k-points that symmetry leaves distinct, and misses further points near the edges by about 1 meV. The crystal's lattice planes lie up to 8.4 Å apart, so each k-point near a band edge was put on a line of 12 across the zone, at right angles to those planes. As a check, the sums were repeated with lines of half as many, and with a Fourier series that is smoother from one line to the next, each time with other random shifts. That changes the given tables of Seebeck coefficients and conductivities by 2% or less, with a coefficient's size taken as at least 86 μV/K and at most 500.", "The remaining notes are on the crystal's structure and ground state.", "The crystal lies 53 meV per atom above another structure of this formula, a measured one (COD 2002270) in space group Pna2_1."]}, "run_times": {"this_property": ["r²SCAN+SOC single point with band energies, 4 runs (14 atoms, 48 k-points): from 9 s (bands at 10 k-points) to 38 s (bands at 58 k-points) on 16 vCPUs, summing to 96 s.", "Gaussian-process model of a hybrid's correction to the bands, 3 runs: 1 to 2 s each on 4 vCPUs (AMD EPYC), summing to 5 s.", "HSE06+SOC single point with band energies, 2 runs (14 atoms, 24 k-points, light settings): 2.5 min (bands at 18 k-points) and 3.9 min (bands at 12 k-points) on 16 vCPUs (Intel Xeon).", "r²SCAN+SOC single point with band energies, 2 runs (14 atoms, 48 k-points, bands at 105 k-points): 52 s to 1.8 min each on 16 vCPUs (Intel Xeon).", "BoltzTraP2, band interpolation and Boltzmann transport, 3 runs (14 atoms, 20 bands): from 31 s (302 irreducible k-points) to 38 s (207 irreducible k-points) on 4 vCPUs (AMD EPYC), summing to 1.7 min.", "BoltzTraP2, band interpolation and search for valleys (14 atoms, 20 bands, 98 irreducible k-points): 3 s on 4 vCPUs (AMD EPYC).", "Together these used 3.0 vCPU-hours."]}}